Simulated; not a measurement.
{"formula": "Sc4ZrRh", "space_group": "C2/m", "property": "electric field gradients and quadrupole couplings", "method": {"name": "r²SCAN", "program": "dft", "known_error": "In our tests on 74 crystals, none a known magnet or with a U, 83 quadrupole couplings lay typically 10% from the measured ones, but small ones can be far off, and in four salts with nearly degenerate d orbitals Fe's Mössbauer splittings were mostly 1.6 to 3 times too large."}, "notes": ["The gradients are for atoms at rest. Vzz is the tensor's principal value of largest size. A coupling is the size of eQVzz/h, for the isotope's tabulated quadrupole moment Q (Stone, IAEA, INDC(NDS)-0833, 2021). A site's number counts its element's sites in the structure's order.", "The gradients are those of the magnetic state, whose order, uneven filling of the orbitals or slight distortion can give a site a gradient or an asymmetry that the structure's symmetry forbids. Where it makes a site's atoms differ, the largest is given. An NQR line leaves out the hyperfine field of that order, which would split it."], "caution": "Some of these results are doubtful; see the notes after them.", "structure": {"cell": {"a": 11.007, "b": 3.347, "c": 7.552, "beta": 110.73}, "sites": [["Sc", "4i", 0.331, 0, 0.196], ["Sc", "4i", 0.3664, 0, 0.6352], ["Zr", "2a", 0, 0, 0], ["Rh", "2c", 0, 0, 0.5]], "relaxed_in": "r²SCAN", "starting_structure": "a calculated one from the Alexandria database"}, "values": {"sites": {"Sc1": {"Vzz_1e21_V_per_m2": -1.03, "asymmetry": 0.73, "Vzz_axis": "at 38° to its shortest bond (to Rh)", "isotope": "45Sc", "quadrupole_coupling_size_MHz": 5.49, "highest_NQR_line_MHz": 1.11}, "Sc2": {"Vzz_1e21_V_per_m2": 2.92, "asymmetry": 0.09, "Vzz_axis": "at 86° to its shortest bond (to Rh)", "isotope": "45Sc", "quadrupole_coupling_size_MHz": 15.5, "highest_NQR_line_MHz": 3.33}, "Zr": {"Vzz_1e21_V_per_m2": 5.46, "asymmetry": 0.59, "isotope": "91Zr", "quadrupole_coupling_size_MHz": 23.2, "highest_NQR_line_MHz": 6.57}, "Rh": {"Vzz_1e21_V_per_m2": -9.31, "asymmetry": 0.16}}}, "ground_state": {"method": "r²SCAN", "program": "dft", "energy_above_hull_meV_per_atom": 58, "magnetic_order": "ferromagnetic", "kind_of_order_is_decided_in_this_method": false}, "notes_on_the_results": {"notes": ["At Zr and Rh, a coarser mesh of k-points may change the gradient by up to a quarter, or by 0.04 × 10²¹ V/m² where it is small.", "The remaining notes are on the crystal's structure and ground state.", "The magnetic order is undecided, since the lowest states are too close to rank with confidence. DFT often gives a metal weak moments that the real one lacks, so this one's may not be real."]}, "run_times": {"this_property": ["r²SCAN single point with electric field gradients, 2 runs (6 atoms, spin-polarised): 71 s (1,470 k-points) and 2.3 min (3,159 k-points) on 16 vCPUs (AMD EPYC)."]}}